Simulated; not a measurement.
{"subject": "Segregation of Mo in place of Al to the Σ5 (210)[001] symmetric tilt boundary of Al3Sc (L12)", "series": ["Guests in place of Al at the Σ5 (210)[001] symmetric tilt boundary of Al3Sc (L12), in which the guest changes", "Mo in place of Al at the grain boundaries of Al3Sc (L12), in which the boundary changes"], "method": "Plane-wave PAW r²SCAN, at a cutoff of 450 eV, with no spin–orbit coupling, zero-point energy or entropy. The periodic cell has 168 sites and one guest for every 1.12 nm² of the boundary, 9.1 Å from its images. Its size is fixed, and its second boundary, whose atoms are held, is 13.2 Å away. The learned potential PET-MAD proposed forms at the boundary from 52 starts. r²SCAN relaxed 6 of those forms, mostly the likeliest to be lowest. The perfect crystal, in a cell of 108 sites, was searched likewise. Throughout, the perfect crystal included, the guest replaces one Al atom. It may prefer another sort of site, which isn't compared here. A guest beside a vacancy wasn't tried, and a large one may lie lower there. Relaxations ran to 0.015 eV/Å, looser than the program's default, on 3 k-points with a Gaussian smearing of 0.25 eV. Each energy is a single point on 18 k-points, at a smearing of 0.15 eV, with a search for lower electronic states, extrapolated to no smearing. In those the program solves a few k-points and interpolates to the rest, which isn't its default, and the search's trials take a coarser mesh. The other cells' meshes are about as dense. The other methods are such single points on r²SCAN's lowest structures, scaled to their own volume of Al3Sc: PBEsol (300 eV, lengths × 0.9961) and RPBE (300 eV, lengths × 1.0128). Neighbours are an element's atoms up to 1.25 times as far as its nearest. A Bader charge is left out where the program warned that the basins are ill-defined. A segregation energy is a form's energy less that of the guest's lowest form in the perfect crystal, so a negative one means that the boundary binds it. Whether the guest would dissolve or precipitate isn't tested.", "known_errors": "In our tests on 6 cases in conducting compounds, twice the area moved the lowest segregation energy by 0.03 eV on average (3% of the mean size, and at most 0.05 eV), and the change in the work of separation by 0.02 eV on average (2% of the mean size, and at most 0.03 eV). Harder searches on other potentials found a form over 0.05 eV lower, in the bulk or at the boundary, in 1 of 20 random cases, and on the faces in 1 of 20. The wider cells were of NiAl, RuAl and TiN, the searches were in those, ZrN and TaN, and neither had a silicide or an antisite.", "lab_check": "Too few measurements could be compared to pass or fail our segregation energies in conducting compounds. Against the only one, a loosely measured free energy in NiAl, r²SCAN bound the guest too strongly, by 438% of the measured size.", "clean_boundary": {"method": "r²SCAN", "crystal": "L12", "sigma": 5, "disorientation_deg": 36.87, "energy_J_m2": 0.9, "excess_volume_A": 0.41, "work_of_separation_J_m2": 2.28, "roomiest_hole_radius_A": 2.34, "roomiest_hole_radius_in_the_bulk_A": 2.04, "repeat_in_coincidence_cells": 1, "found_by": "A search of 1,721 trials on interatomic potentials, ranked by the learned PET-MAD, varied the grains' slide, the boundary's number of atoms and its repeat, at the crystal's composition. r²SCAN relaxed the lowest candidates, and this is the lowest of those that ended soundly, or the simplest that ties with it. Another form lies within 3% of its energy."}, "in_the_perfect_crystal": [{"form": "in place of Al", "r²SCAN": {"site_without_the_guest": {"neighbours": "4 Sc at a mean 2.89 Å and 8 Al at a mean 2.89 Å", "Voronoi_volume_A3": 17.1}, "guest_to_neighbours_A": {"Al": [2.8, 2.8, 2.8, 2.8, 2.8, 2.8, 2.8, 2.8], "Sc": [2.92, 2.92, 2.92, 2.92]}, "guest_Voronoi_volume_A3": 16.1, "largest_move_of_the_host_A": 0.1, "guest_Bader_charge_e": -1.27}}], "at_the_boundary": [{"form": "in place of Al, 1.9 Å from the plane", "such_places_per_nm2": 5.36, "r²SCAN": {"site_without_the_guest": {"neighbours": "8 Al at a mean 2.85 Å and 4 Sc at a mean 3.06 Å", "Voronoi_volume_A3": 17.5}, "guest_to_neighbours_A": {"Al": [2.67, 2.67, 2.67, 2.67, 2.75, 2.75, 2.83, 2.83], "Sc": [2.93, 2.95, 3.21, 3.27]}, "guest_Voronoi_volume_A3": 15.9, "largest_move_of_the_host_A": 0.21, "segregation_energy_eV": -0.85}}, {"form": "in place of Al, 0.2 Å from the plane (the roomiest site)", "such_places_per_nm2": 5.36, "r²SCAN": {"site_without_the_guest": {"neighbours": "6 Al at a mean 2.71 Å and 4 Sc at a mean 3.19 Å", "Voronoi_volume_A3": 18.8}, "guest_to_neighbours_A": {"Al": [2.5, 2.53, 2.61, 2.71, 2.71, 2.71], "Sc": [2.98, 2.99, 3.35, 3.35]}, "guest_Voronoi_volume_A3": 17.6, "largest_move_of_the_host_A": 0.23, "guest_Bader_charge_e": -2.27, "segregation_energy_eV": -0.55}}, {"form": "in place of Al, 3.8 Å from the plane (the tightest site)", "such_places_per_nm2": 5.36, "r²SCAN": {"site_without_the_guest": {"neighbours": "8 Al at a mean 2.86 Å and 4 Sc at a mean 2.94 Å", "Voronoi_volume_A3": 16.9}, "guest_to_neighbours_A": {"Al": [2.65, 2.66, 2.78, 2.78, 2.8, 2.8, 2.85, 2.86], "Sc": [2.91, 2.92, 2.96, 3.05]}, "guest_Voronoi_volume_A3": 16.0, "largest_move_of_the_host_A": 0.09, "guest_Bader_charge_e": -1.5, "segregation_energy_eV": -0.48}}, {"form": "in place of Al, 2.9 Å from the plane", "such_places_per_nm2": 5.36, "r²SCAN": {"site_without_the_guest": {"neighbours": "8 Al at a mean 2.88 Å and 4 Sc at a mean 3.00 Å", "Voronoi_volume_A3": 17.5}, "guest_to_neighbours_A": {"Al": [2.68, 2.73, 2.76, 2.76, 2.79, 2.84, 2.84, 2.85], "Sc": [2.95, 2.96, 3.13, 3.13]}, "guest_Voronoi_volume_A3": 16.5, "largest_move_of_the_host_A": 0.13, "segregation_energy_eV": -0.45}}, {"form": "in place of Al, 3.9 Å from the plane", "such_places_per_nm2": 5.36, "r²SCAN": {"site_without_the_guest": {"neighbours": "8 Al at a mean 2.90 Å and 4 Sc at a mean 2.88 Å", "Voronoi_volume_A3": 17.0}, "guest_to_neighbours_A": {"Al": [2.64, 2.79, 2.82, 2.82, 2.82, 2.83, 2.85, 2.85], "Sc": [2.91, 2.91, 2.93, 2.93]}, "guest_Voronoi_volume_A3": 16.2, "largest_move_of_the_host_A": 0.12, "segregation_energy_eV": -0.37}}, {"form": "in place of Al, 1.3 Å from the plane", "such_places_per_nm2": 5.36, "r²SCAN": {"site_without_the_guest": {"neighbours": "6 Al at a mean 2.77 Å and 4 Sc at a mean 2.91 Å", "Voronoi_volume_A3": 17.1}, "guest_to_neighbours_A": {"Al": [2.56, 2.69, 2.72, 2.77, 2.77, 2.82], "Sc": [2.83, 2.83, 2.9, 2.9]}, "guest_Voronoi_volume_A3": 16.6, "largest_move_of_the_host_A": 0.19, "guest_Bader_charge_e": -1.8, "segregation_energy_eV": 0.2}}], "lowest_form": {"segregation_energy_eV": {"r²SCAN": -0.85, "PBEsol": -0.79, "RPBE": -0.75}, "agreement": "The methods agree on the sign. In r²SCAN, PBEsol and RPBE the boundary binds the guest. They span 0.10 eV, or 12% of the largest."}, "cohesion": {"method": "The cell is parted at the weakest cut that was found for the clean boundary (others may be as weak) by 13 Å of vacuum, with a dipole correction, and relaxed. The change in the work of separation is the guest's energy on the faces less that in its lowest form at the boundary (Rice and Wang's measure), so a positive one strengthens it and a negative one embrittles it. This is ideal brittle parting, with no plasticity, and it matters only as far as the guest gathers there. r²SCAN relaxed 2 of the potential's forms on the faces.", "lab_check": "Too few measurements could be compared to pass or fail our changes to cohesion in conducting compounds. r²SCAN had the right sign for 0 of 2 guests that mechanical tests find to strengthen NiAl's boundaries, or for 2 of 2 with the guest left where the cut finds it. No other compound was checked.", "with_the_guest_in_its_lowest_form_on_or_just_under_either_face": {"form": "in place of Al, 1.7 Å beneath the outermost plane of a face that ends in Al", "r²SCAN": {"site_without_the_guest": {"neighbours": "8 Al at a mean 2.85 Å and 3 Sc at a mean 2.96 Å", "Voronoi_volume_A3": 18.5}, "guest_to_neighbours_A": {"Al": [2.66, 2.66, 2.67, 2.67, 2.85, 2.85, 2.87, 2.87], "Sc": [2.92, 2.93, 3.01]}, "guest_Voronoi_volume_A3": 17.1, "largest_move_of_the_host_A": 0.15, "guest_Bader_charge_e": -1.58, "change_in_work_function_eV": -0.14, "segregation_energy_eV": -0.3}, "change_in_work_of_separation_eV_per_guest": {"r²SCAN": 0.55, "PBEsol": 0.55, "RPBE": 0.56}, "at_this_coverage": {"r²SCAN": {"J_m2": 0.08, "percent_of_the_clean_work": 3.4}}, "agreement": "The methods agree on the sign. In r²SCAN, PBEsol and RPBE it raises the work of separation of the boundary. They span 0.01 eV, or 2% of the largest."}, "with_the_guest_left_where_that_cut_finds_it": "the same form"}, "structure": {"about": "The lowest form at the boundary, relaxed in r²SCAN, in Å, from the guest outwards. The boundary is normal to z.", "cell": [[12.26, 0.0, 0.0], [0.0, 9.138, 0.0], [0.0, 0.0, 26.415]], "atoms": "Mo 0.00 0.00 0.00; Al -1.84 0.76 1.77; Al 1.97 -1.63 0.75; Al -1.97 -1.63 0.75; Al 1.84 0.76 1.77; Al -1.97 1.74 -0.80; Al 1.97 1.74 -0.79; Al -1.99 -0.88 -1.80; Al 1.99 -0.88 -1.81; Sc 0.00 0.91 -2.79; Sc 0.00 -2.79 -0.96; Sc 0.00 2.99 1.18; Sc 0.00 -1.55 2.88; Al 0.00 3.61 -1.82; Al -4.07 0.02 0.13; Al 4.07 0.02 0.13; Al 0.00 -1.83 -3.70; Al -2.05 -0.03 4.26; Al 2.05 -0.03 4.26; Al -2.05 2.87 3.27; Al 2.06 2.87 3.27; Al -2.06 -3.78 2.20; Al 2.07 -3.78 2.20; Al 2.05 4.45 -0.25; Al -2.05 4.45 -0.25; Al -2.05 2.74 -3.61; Al 2.05 2.74 -3.61; Sc -4.09 0.89 -2.71; Sc 4.10 0.89 -2.71; Sc 4.07 -2.75 -0.90; Sc -4.08 -2.75 -0.90; Al 2.05 -3.62 -2.78; Al -2.05 -3.62 -2.78; Al -2.05 -0.01 -4.57; Al 2.05 -0.01 -4.57; Sc -4.09 2.92 1.16; Sc 4.09 2.92 1.16; Sc 4.08 -1.57 2.87; Sc -4.08 -1.57 2.87; Sc 0.00 1.86 4.99; Al 4.09 3.61 -1.79; Al -4.09 3.62 -1.79; Al -4.08 -1.83 -3.66; Al 4.09 -1.83 -3.65; Al 0.00 1.82 -5.49; Al 0.00 -0.90 5.85; Al -2.04 -2.71 4.87; Al 2.05 -2.71 4.87; Al 0.00 -4.52 3.92; Al -6.13 -1.69 0.76; Al 6.13 0.77 1.81; Al -6.13 1.81 -0.83; Al -6.13 -0.92 -1.83; Sc 0.00 -4.57 -4.57; Sc 0.00 -0.90 -6.44; Al -2.04 -2.74 -5.54; Al 2.04 -2.74 -5.54; Sc -4.09 1.87 5.01; Sc 4.10 1.87 5.00; Al -4.09 1.82 -5.46; Al 4.09 1.82 -5.46; Al -4.08 -0.91 5.84; Al 4.08 -0.91 5.84; Al -2.04 0.95 6.83; Al 2.05 0.95 6.83; Al -2.04 3.68 5.89; Al 2.04 3.68 5.89; Al -4.08 -4.53 3.93; Al 4.08 -4.53 3.93; Al -6.13 -0.04 4.28; Al -6.13 2.87 3.28; Al -6.13 -3.79 2.22; Al 6.13 4.48 -0.23; Al -2.04 3.64 -6.37; Al 2.05 3.64 -6.37; Al -6.13 2.73 -3.62; Al -2.04 0.91 -7.30; Al 2.05 0.91 -7.30; Sc -4.08 4.57 -4.56; Sc 4.08 4.57 -4.56; Al -6.13 0.00 -4.57; Al -6.13 -3.65 -2.76; Sc -4.09 -0.90 -6.43; Sc 4.09 -0.90 -6.43; Sc 0.00 -3.64 6.76; Al -2.04 -1.81 7.67; Al 2.04 -1.81 7.67; Al 0.00 -3.63 -7.36; Al 0.00 2.77 7.72; Al -6.13 -2.71 4.87; Sc 0.00 0.02 8.63; Sc 0.00 2.74 -8.21; Al -6.13 -2.74 -5.51; Sc -4.08 -3.64 6.76; Sc 4.09 -3.64 6.76; Al -2.04 -1.83 -8.32; Al 2.05 -1.83 -8.32; Al -4.09 -3.63 -7.35; Al 4.09 -3.63 -7.35; Al -4.08 2.77 7.73; Al 4.09 2.77 7.73; Al -6.13 0.96 6.84; Al 0.00 -0.01 -9.25; Al -6.13 3.69 5.91; Sc -4.08 0.02 8.62; Sc 4.09 0.02 8.62; Al -6.13 3.64 -6.36; Sc -4.09 2.74 -8.20; Sc 4.09 2.74 -8.20; Al -6.13 0.91 -7.29; Al 0.00 -2.73 9.52; Al -2.04 -4.55 8.62; Al 2.04 -4.55 8.62; Al -2.04 1.85 9.58; Al 2.05 1.85 9.58; Al -6.13 -1.81 7.67; Al -4.08 -0.01 -9.25; Al 4.09 -0.01 -9.25; Al -2.04 -4.50 -8.92; Al 2.05 -4.50 -8.92; Al -2.04 1.73 -9.92; Al 2.05 1.73 -9.92; Al -6.13 -1.82 -8.31; Al -2.04 -0.91 10.42; Al 2.05 -0.91 10.42; Al -4.08 -2.73 9.52; Al 4.09 -2.73 9.52; Sc 0.00 -2.94 -10.31; Sc 0.00 3.68 10.48; Al -2.04 -0.74 -10.96; Al 2.05 -0.74 -10.96; Al 0.00 0.95 11.40; Sc -4.08 -2.94 -10.31; Sc 4.09 -2.94 -10.31; Al -6.13 -4.55 8.62; Al -6.13 1.85 9.58; Al -6.13 -4.50 -8.92; Al -6.13 1.73 -9.92; Sc -4.08 3.68 10.49; Sc 4.09 3.68 10.49; Al -2.04 -3.64 11.35; Al 2.04 -3.64 11.35; Al -6.13 -0.91 10.42; Al -4.09 0.95 11.40; Al 4.09 0.95 11.40; Sc 0.00 1.63 -12.05; Al -2.04 3.82 -11.40; Al 2.05 3.82 -11.40; Sc 0.00 -1.82 12.26; Al -6.13 -0.74 -10.96; Sc -4.08 1.63 -12.05; Sc 4.09 1.63 -12.05; Al -2.04 2.75 12.37; Al 2.04 2.75 12.37; Al -2.04 -2.83 -12.44; Al 2.05 -2.83 -12.44; Sc -4.08 -1.82 12.26; Sc 4.09 -1.82 12.26; Al -2.04 0.08 12.98; Al 2.04 0.08 12.98; Al -6.13 -3.64 11.35; Al -6.13 3.82 -11.40; Al 0.00 4.56 -13.11; Al 6.13 2.75 12.37; Al -6.13 -2.83 -12.44; Al -6.13 0.08 12.98; Al -4.08 4.56 -13.11; Al 4.09 4.56 -13.11"}, "run_times": ["relaxations with the learned potential PET-MAD, which propose the guest's sites, 3 runs (108 to 168 atoms): 47 to 250 s each on 16 vCPUs (AMD EPYC, Intel Xeon).", "r²SCAN relaxation, 14 runs (108 to 168 atoms): 72 to 344 s each on 8 vCPUs (AMD EPYC).", "r²SCAN single point, with a search for lower electronic states, in the DFT code, 2 runs (108 atoms): 221 to 481 s each on 8 vCPUs (AMD EPYC).", "PBEsol stresses of the perfect crystal, for its lattice, in the DFT code (4 atoms): 5 s on 16 vCPUs (AMD EPYC).", "PBEsol single point, with a search for lower electronic states, in the DFT code, 2 runs (108 atoms): 88 to 109 s each on 8 vCPUs (AMD EPYC).", "RPBE stresses of the perfect crystal, for its lattice, in the DFT code (4 atoms): 5 s on 16 vCPUs (AMD EPYC).", "RPBE single point, with a search for lower electronic states, in the DFT code, 2 runs (108 atoms): 125 to 163 s each on 8 vCPUs (AMD EPYC).", "r²SCAN single point, with a search for lower electronic states, in the DFT code, 7 runs (168 atoms): 33 to 49 s each on one H200.", "r²SCAN single point, with a search for lower electronic states, in the DFT code, 2 runs (168 atoms): 37 to 42 s each on one H100.", "PBEsol single point, with a search for lower electronic states, in the DFT code, 4 runs (168 atoms): 19 to 27 s each on one H200.", "RPBE single point, with a search for lower electronic states, in the DFT code, 3 runs (168 atoms): 18 to 27 s each on one H200.", "RPBE single point, with a search for lower electronic states, in the DFT code (168 atoms): 23 s on one H100."]}